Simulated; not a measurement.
{"formula": "Mg2Pb", "space_group": "Fm-3m", "property": "the bulk modulus, at the volume where the RPA's energy is least", "method": {"name": "the RPA on the bulk modulus, starting from the crystal as relaxed in r²SCAN", "program": "our DFT code", "by_quantity": ["bulk modulus: RPA"], "in_general": "Exact exchange plus correlation in the random-phase approximation (RPA), on r²SCAN's orbitals, at five volumes, without vibrations. The ground state's own method gives the curve's shape. Against measurements listed by Goldzak et al. (2022) and Levämäki et al. (2014), it missed on average by 2% for seven simple insulators, 4% for ten nonmagnetic transition metals and 7% for five soft metals. r²SCAN missed by 3, 8 and 6%. VASP gives the exchange and correlation energies, or our DFT code for a soft metal, and in a check the other repeats them. Our own scripts choose the cells, combine and extrapolate the runs, and fit the curve.", "caveats": ["The error is judged from the energies' scatter and their changes with the settings, and from the error of the volume, on which a modulus depends steeply. It leaves out the RPA's own error."]}, "notes": ["Our DFT code calculated the energy by the RPA, with exact exchange, on r²SCAN's orbitals, at 21.72, 24.01, 26.53, 29.32 and 32.40 Å³ per atom.", "The error is judged from the energies' scatter and their changes with the settings, and from the error of the volume, on which a modulus depends steeply. It leaves out the RPA's own error. The calculations went as far as 125 k-points."], "structure": {"cell": {"a": 6.828}, "sites": [["Mg", "8c", 0.25, 0.25, 0.25], ["Pb", "4a", 0, 0, 0]], "relaxed_in": "r²SCAN", "starting_structure": "a measured one from the Crystallography Open Database"}, "values": {"bulk_modulus_by_the_RPA_in_GPa": 44}, "notes_on_the_results": {"notes": ["Bulk modulus by the RPA: 44 ± 3 GPa, at zero pressure and without vibrations. That is at 26.16 Å³ per atom, where its energy is least.", "From the same cells r²SCAN gives 42 GPa, at its own 26.53 Å³ per atom, and 45 at the RPA's volume. The two methods' own moduli differ by no more than the error, so this doesn't settle which is the larger.", "At those volumes the RPA's energy lies 143, 29, 0, 43 and 137 meV per atom above the lowest of them, and r²SCAN's figures are 166, 39, 0, 31 and 115.", "r²SCAN's curve is scaled and tilted to fit the RPA's energies, which scatter about it by 0.6 meV per atom. The symmetry is kept, so nothing here tests whether the crystal is stable."], "on_the_method": {"uncertainty_of_the_calculation": {"bulk modulus": "2.1 GPa"}}}, "run_times": {"this_calculation": ["Our DFT code, r²SCAN relaxation in a fixed cell, 5 runs (3 atoms, 8×8×8 k-mesh, 1 step): 2 to 11 s each on 4 vCPUs, summing to 26 s.", "Our DFT code, RPA@r²SCAN total energy at reduced cutoffs with its ground state, 10 runs (3 atoms, 200 eV response cutoff): from 88 s (4×4×4 k-mesh, 164 empty bands) to 7.8 min (5×5×5 k-mesh, 200 empty bands) on 16 vCPUs, summing to 41 min.", "Our DFT code, r²SCAN single point, 5 runs (3 atoms, 800 eV cutoff): from 5 s (14×14×14 k-mesh) to 8 s (16×16×16 k-mesh) on 4 vCPUs (AMD EPYC), summing to 31 s.", "Our DFT code, RPA@r²SCAN total energy with its ground state, 3 runs (3 atoms, 4×4×4 k-mesh, 400 eV response cutoff): from 3.6 min (463 empty bands) to 7.9 min (511 empty bands) on 16 vCPUs, summing to 16 min.", "Our DFT code, RPA@r²SCAN total energy with its ground state, 2 runs (3 atoms, 4×4×4 k-mesh, 400 eV response cutoff): 5.4 min (565 empty bands) and 8.9 min (624 empty bands) on 32 vCPUs (Intel Xeon).", "Together these used 23 vCPU-hours."]}}